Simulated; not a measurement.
{"formula": "Ca3Pd4Si2", "space_group": "C2/m", "property": "optical response and colour of a metal", "method": {"name": "r²SCAN", "program": "dft", "known_error": "In our tests on 21 metals, its reflectance near 633 nm missed the measured one by 4 percentage points in the median, but by 19 to 28 in copper, TiN and AuAl₂, and in an earlier test by 38 in VN."}, "notes": ["The spectrum is that of independent particles, without local fields or spin–orbit coupling. The free electrons' damping isn't calculated, but taken as 0.1 eV. The transitions between bands are smeared by 0.1 eV, and their lifetimes, which would smooth peaks and dips, are left out.", "A reflectance is a flat surface's at normal incidence, and the colour is that of its mirror reflection in daylight. They and ε are means over polarisations. The film is free-standing and has that mean ε, and the sunlight is AM1.5G. The sphere is far smaller than the wavelength, and a value for a range is a mean over photon energy.", "The lowest plasmon is taken as the first energy at which ε₁ rises through zero with an ε₂ under 2, or under 5 if that zero is sharp. The strongest peak of energy loss can lie far higher. Over 8 eV ε₁ often grazes zero, so the plasmon can be many eV wide, and another zero could have counted. Its energy hasn't been tested against measurement."], "values": {"unscreened_plasma_energy_of_free_electrons_eV": 4.2, "least_unscreened_plasma_energy_over_polarisations_eV": 1.54, "polarisation_of_plasmon_and_onset": "in the direction in which the crystal conducts best", "lowest_plasmon_eV": 11.74, "interband_onset_eV": null, "reflectance_percent": {"450 nm": 47, "550 nm": 54, "633 nm": 65, "650 nm": 66}, "permittivity_at_633_nm": {"ε1": -6.8, "ε2": 9.2}, "interband_ε2": {"0.5 eV": 57, "0.75 eV": 30, "1 eV": 26, "1.25 eV": 21, "1.5 eV": 19, "2 eV": 8.6, "3 eV": 6.1, "5 eV": 5.2}, "plasmonic_quality_−ε1/ε2_at_633_nm": 0.74, "colour_CIELAB": {"L*": 79, "a*": 6, "b*": 10, "C*": 12}, "sunlight_absorbed_by_an_opaque_piece_percent": 39, "daylight_through_a_10_nm_film_percent": 47, "width_of_hyperbolic_range_eV": 0.47, "absorption_of_a_small_sphere_in_water_um2_per_um3": {"400 to 700 nm": 31, "700 to 1350 nm": 3.8}, "mean_interband_ε2_from_800_to_2500_nm": 28}, "structure": {"cell": {"a": 10.476, "b": 4.181, "c": 8.507, "beta": 101.56}, "sites": [["Ca", "2a", 0, 0, 0], ["Ca", "4i", 0.3825, 0, 0.6151], ["Pd", "4i", 0.0977, 0, 0.6404], ["Pd", "4i", 0.278, 0, 0.9148], ["Si", "4i", 0.3158, 0, 0.2156]], "relaxed_in": "r²SCAN", "starting_structure": "a calculated one from the Alexandria database"}, "ground_state": {"method": "r²SCAN", "program": "dft", "energy_above_hull_meV_per_atom": 63, "magnetic_order": "none"}, "notes_on_the_results": {"notes": ["The free electrons' plasma energy is 4.20 eV (6.3 along b, 3.3 at 27° from c and 1.5 at 15° from a). The plasmon is given for light polarised in the direction in which the crystal conducts best. That polarisation's ε₁ first rises through zero at 3.61 eV, but with an ε₂ of 4.4 that is too damped to count as a plasmon. With such a loss a zero counts only if its width is under a fifth of its energy, and this one's width is more than that energy. The lowest zero that is sharp, or has little loss, is the plasmon at 11.74 eV.", "For light polarised in the direction in which the crystal conducts best, the ε₂ of the transitions between bands is already over 1 at 0.3 eV, the lowest energy that is looked at, so no onset is given. A clear window, in which it stays under 1 just above the plasmon, is looked for only where the plasmon lies under 5 eV.", "At 633 nm, by axis, ε is −12 + 4.9i along b, −9.5 + 9.9i at 26° from c and 1.4 + 13i at 14° from a. Depending on the polarisation, the reflectance runs from 45 to 82%, a contrast of 37 points.", "The absorption of a small sphere of it in water has no strong, clear peak between 0.5 and 5 eV, but rises to 71 μm² per μm³ by 5 eV. The sphere's plasmon needs ε₁ near −3.5 and a small ε₂.", "From 0.75 eV to 1.22 eV the crystal is hyperbolic: ε₁ is negative for one polarisation and positive for another, and in both larger in size than ε₂. The loss matters least at 0.99 eV, where ε is −59 + 23i along b and 18 + 14i at 10° from a. Its lower end is set by the positive ε₁, and just beyond it ε is 15 + 15i nearly perpendicular to the bc plane. Its upper end is set by the positive ε₁, and just beyond it ε is 17 + 17i at 25° from a."]}, "run_times": {"this_property": ["r²SCAN single point with independent-particle optics (9 atoms, 384 k-points, 192-point k-mesh for the optics, 145 bands, k·p interpolation between the k-points): 52 s on 16 vCPUs (AMD EPYC)."]}}